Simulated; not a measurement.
{"material": "amorphous SiO₂/largely crystalline HfO₂ with an oxide layer of 50% Nb and 50% Tm, at 10.9×10¹⁴ cations/cm²", "family": "thinner and thicker dipole layers between amorphous silica and largely crystalline hafnia", "design": {"dopant": "Nb", "codopant": "Tm", "share": 50, "cations": 12}, "added_cations_1e14_per_cm2": {"Nb": 5.44, "Tm": 5.44}, "method": "Learned potentials made this structure. NEP89 quenched the two films, and PET-MAD relaxed them, and then, with every mass set to 25 u, melted the middle of the stack at 5000 K, held it at 3200 K for 4.5 ps, cooled it to 1400 K in 9 ps and then to 100 K, and relaxed it. r²SCAN in our DFT code at 500 eV (PAW, Γ point, dipole correction) then relaxed it for up to 12 steps, towards 0.12 eV/Å. Atoms tagged 0 stayed where the potentials put them, and those tagged 2 moved as one body. The undoped stacks' and crystalline oxides' values were calculated beforehand in our DFT code, with the same PAW files. A threshold shift is the vacuum step of a blank, which is the same stack with a layer of HfO₂, less this stack's. The learned potential is poor for open 4f shells, so it melted Lu in place of Tm, and only the DFT relaxation tells the two apart. There Tm is trivalent, with its 4f electrons held in the core, so their levels are left out of the gap. The blank's layer has as many cations as this one. What HSE06 adds to the blank is taken from a blank with eight. No cell was tested for whether bonds still join the silica to the hafnia.", "check_against_measurements": "At this dose the method failed its check. With La, Al and Y, mean shifts from the blank were 0.37 V off, where predicting no shift gives 0.29, though the three came out in the measured order. From the stack with no layer, which wasn't the check's zero, they were 0.20 V off. The measured values were interpolated or scaled from other doses, and the other elements and quantities are unchecked at this one. No measured shift was compared for Nb. No measured shift was compared for Tm.", "limits": "There is no silicon channel, gate metal or fixed charge, and the layer was put at the interface by hand. The potentials have no explicit long-range electrostatics. PET-MAD's energies favour large dipoles more than r²SCAN's do, so it probably exaggerates differences between layers. The slab's free faces can set its gap. The melt's height is fixed by an assumed volume for each oxide, which the added thickness mostly repeats.", "note": "This is one small glass. Its step scatters from glass to glass by 0.6 to 1.2 V, depending on the layer, so only the mean of many is a prediction. A state's shares are as our DFT code divides it among the atoms, and another division would give other shares.", "caution": "Some of these results are doubtful; see the notes after them.", "zero_of_the_shifts": "The blank only adds HfO₂ to HfO₂, which should shift nothing, yet its vacuum step lies 0.41 ± 0.05 V from that of the stack with no layer, for an unknown cause. So the zero of these shifts is unsure by about that much, and those from the blank were mostly more negative than the measured ones. This layer's mean shift is negative from the blank and positive from the stack with no layer, so the calculation doesn't show which way it moves a threshold.", "threshold_shift_of_all_cells_V": {"mean": -0.107, "standard_error": 0.078, "cells": 128, "mean_from_the_stack_with_no_layer": 0.303}, "r2SCAN": {"vacuum_step_hafnia_less_silica_eV": -1.487, "slab_gap_eV": 3.519, "highest_filled_state_shares": {"Si": 0.02, "O": 0.95, "Hf": 0.0, "Nb": 0.01, "Tm": 0.02}, "lowest_empty_state_shares": {"Si": 0.0, "O": 0.36, "Hf": 0.11, "Nb": 0.52, "Tm": 0.01}, "threshold_shift_V": 0.034, "largest_force_left_eV_per_angstrom": 0.162, "dopants": {"Nb": {"effective_coordination_number": 4.31, "oxygen_bond_angstrom": 1.884, "share_of_its_oxygens_on_Si": 0.24, "share_of_its_oxygens_on_Hf": 0.48}, "Tm": {"effective_coordination_number": 5.34, "oxygen_bond_angstrom": 2.221, "share_of_its_oxygens_on_Si": 0.5, "share_of_its_oxygens_on_Hf": 0.25}}, "Si_O_Si_bridges": 40, "oxygens_on_one_Si": 16, "O_O_bonds": 0}, "structure_from_the_learned_potentials": {"cell_angstrom": [10.5, 10.5, 31.0], "elements": "Si O Si O O O O O O Si O O Si O O O Si O O O Si O O O Si O O O O O Si O Si Si Si Si Si Si O O O O O Si Si O O O Si O O Si O Si Si O O Si O Si O O O O Si O O O O O Si O O O O Hf O O O O Hf O O Hf O Hf Hf O O O O O Hf O Hf O Hf O Hf Hf Hf O Hf O Hf O Hf O Hf O O Hf O O Hf O Hf O O O O O O Hf Hf Hf Hf O O O O Hf O O O O O O O O O Hf O O Nb Nb Nb O O O Tm O O Tm O O O Tm Tm O O O O O O Nb Tm O O O Nb O O Tm O O O O Nb O", "tags": "110101100111101110000000111110101111000111001001001010011001101110010001122221121222121211112112111212122211222112112211121112211222222211112212111111111111111111111111111111111111", "positions_angstrom": [[9.136, 4.17, 18.157], [6.028, 4.499, 12.441], [9.562, 9.841, 6.548], [1.764, 4.639, 12.054], [8.583, 8.67, 5.94], [10.183, 2.991, 12.712], [0.73, 7.411, 14.381], [3.155, 3.699, 8.103], [9.185, 4.072, 5.843], [4.31, 8.428, 11.829], [2.839, 0.13, 10.316], [0.133, 8.466, 11.998], [7.808, 8.065, 9.765], [2.905, 9.26, 7.835], [4.13, 8.422, 10.205], [6.118, 3.377, 10.043], [2.86, 9.203, 9.469], [1.441, 1.63, 7.538], [7.373, 2.01, 6.022], [2.531, 6.176, 7.553], [7.741, 3.559, 6.474], [5.068, 5.57, 7.832], [2.299, 7.861, 5.612], [6.284, 1.317, 8.294], [2.563, 0.198, 11.942], [1.57, 3.154, 9.902], [10.115, 10.258, 10.123], [4.35, 7.136, 12.752], [7.607, 9.615, 10.304], [8.574, 0.166, 7.564], [8.67, 0.284, 10.677], [7.752, 3.458, 8.129], [5.323, 0.616, 12.913], [7.085, 2.443, 9.182], [5.487, 3.288, 11.524], [0.357, 4.501, 12.903], [7.122, 0.737, 7.037], [2.515, 6.272, 5.935], [0.587, 4.054, 7.558], [3.723, 0.898, 12.864], [1.137, 0.701, 12.343], [3.242, 5.372, 9.971], [2.121, 0.061, 5.634], [1.067, 1.28, 5.969], [10.156, 8.273, 13.514], [4.037, 5.784, 5.458], [10.129, 0.573, 5.635], [1.505, 8.398, 9.805], [3.575, 5.255, 8.387], [0.416, 9.106, 7.059], [5.963, 1.81, 12.05], [7.108, 8.424, 6.638], [8.851, 1.511, 14.882], [5.492, 5.781, 6.272], [1.964, 9.177, 6.509], [0.853, 4.465, 14.447], [5.491, 9.512, 12.39], [1.657, 3.068, 8.275], [7.347, 8.009, 8.198], [2.588, 4.098, 10.802], [9.431, 7.768, 9.723], [6.373, 9.893, 6.479], [2.882, 9.115, 12.415], [3.872, 3.283, 11.358], [0.049, 8.704, 10.401], [0.985, 2.749, 5.26], [1.237, 5.369, 5.387], [9.818, 5.53, 12.268], [6.233, 7.219, 6.006], [6.572, 4.59, 5.946], [0.334, 4.105, 5.957], [8.817, 0.464, 12.291], [7.836, 2.25, 19.233], [2.24, 8.213, 23.919], [0.477, 3.279, 25.734], [3.989, 7.099, 24.206], [5.734, 5.692, 23.72], [7.602, 8.948, 18.465], [6.141, 6.974, 19.761], [7.493, 0.472, 25.671], [5.631, 7.835, 21.484], [3.985, 3.283, 25.733], [0.483, 0.47, 25.677], [3.982, 1.848, 24.208], [2.191, 7.907, 20.481], [0.489, 7.096, 24.213], [2.184, 6.185, 21.451], [7.48, 3.282, 25.73], [6.801, 9.642, 20.95], [4.071, 9.049, 18.421], [0.308, 9.307, 22.064], [3.928, 1.845, 22.003], [9.231, 4.432, 25.307], [1.067, 1.612, 14.855], [1.463, 4.453, 18.735], [2.227, 0.436, 23.722], [9.376, 5.803, 21.4], [4.058, 6.803, 22.09], [0.379, 1.208, 19.448], [2.231, 4.431, 25.308], [5.454, 0.505, 21.688], [5.732, 2.964, 23.912], [7.152, 0.362, 19.074], [3.981, 5.723, 25.674], [0.479, 1.846, 24.205], [3.995, 8.531, 25.734], [4.321, 10.127, 16.802], [1.088, 1.247, 21.322], [5.734, 4.433, 25.302], [7.488, 8.532, 25.732], [5.739, 8.216, 23.911], [2.023, 9.929, 21.483], [1.607, 10.103, 19.428], [9.232, 5.692, 23.727], [3.806, 2.818, 20.267], [3.598, 1.457, 16.314], [9.242, 9.684, 25.303], [9.242, 8.214, 23.919], [2.242, 2.449, 19.097], [2.055, 3.965, 16.817], [4.205, 9.449, 21.672], [0.493, 8.529, 25.74], [8.23, 9.325, 15.963], [2.173, 8.345, 18.363], [8.989, 9.137, 21.517], [7.484, 1.848, 24.201], [5.742, 9.681, 25.303], [9.165, 7.527, 20.179], [0.408, 6.812, 22.217], [5.736, 0.439, 23.72], [7.48, 5.724, 25.68], [7.488, 7.099, 24.207], [3.985, 0.472, 25.676], [2.23, 2.96, 23.922], [9.237, 0.439, 23.716], [2.225, 5.688, 23.724], [8.582, 7.866, 13.533], [3.52, 3.447, 14.213], [6.424, 6.522, 14.535], [2.968, 4.641, 20.321], [0.483, 5.721, 25.684], [2.24, 9.681, 25.308], [7.572, 7.409, 22.116], [9.231, 2.966, 23.914], [7.726, 7.189, 18.824], [7.203, 3.28, 20.678], [2.453, 2.698, 15.447], [10.242, 5.221, 17.595], [6.0, 3.911, 15.385], [7.141, 7.058, 10.803], [2.888, 8.214, 14.54], [6.1, 0.573, 14.33], [5.528, 3.914, 20.312], [6.798, 8.808, 14.45], [6.285, 0.59, 17.278], [10.375, 9.734, 14.343], [3.137, 6.314, 15.234], [7.823, 5.991, 12.494], [4.549, 5.308, 13.973], [2.081, 6.345, 18.139], [7.646, 6.501, 17.115], [5.335, 1.24, 19.81], [8.11, 4.331, 21.866], [7.124, 1.821, 21.931], [9.133, 0.09, 20.137], [10.094, 1.322, 13.495], [7.014, 1.968, 15.756], [8.084, 3.713, 17.008], [0.501, 5.092, 20.5], [8.224, 1.714, 10.065], [7.321, 5.205, 15.657], [10.076, 0.549, 17.564], [10.227, 3.106, 18.806], [1.126, 5.896, 15.931], [2.431, 9.259, 16.428], [4.838, 8.921, 15.338], [8.568, 4.887, 14.474], [8.337, 4.972, 19.412], [9.977, 9.682, 16.33], [0.174, 8.27, 17.291]]}, "structure_after_r2SCAN": {"cell_angstrom": [10.5, 10.5, 31.0], "elements": "Si O Si O O O O O O Si O O Si O O O Si O O O Si O O O Si O O O O O Si O Si Si Si Si Si Si O O O O O Si Si O O O Si O O Si O Si Si O O Si O Si O O O O Si O O O O O Si O O O O Hf O O O O Hf O O Hf O Hf Hf O O O O O Hf O Hf O Hf O Hf Hf Hf O Hf O Hf O Hf O Hf O O Hf O O Hf O Hf O O O O O O Hf Hf Hf Hf O O O O Hf O O O O O O O O O Hf O O Nb Nb Nb O O O Tm O O Tm O O O Tm Tm O O O O O O Nb Tm O O O Nb O O Tm O O O O Nb O", "tags": "110101100111101110000000111110101111000111001001001010011001101110010001122221121222121211112112111212122211222112112211121112211222222211112212111111111111111111111111111111111111", "positions_angstrom": [[8.57, 4.302, 18.07], [5.979, 4.407, 12.399], [9.562, 9.841, 6.548], [1.645, 4.615, 12.068], [8.583, 8.67, 5.94], [10.024, 2.896, 12.695], [0.462, 7.377, 14.373], [3.155, 3.699, 8.103], [9.185, 4.072, 5.843], [4.114, 8.387, 11.776], [2.623, 0.122, 10.295], [-0.018, 8.454, 12.039], [7.686, 8.058, 9.782], [2.905, 9.26, 7.835], [3.978, 8.417, 10.161], [6.005, 3.377, 9.963], [2.709, 9.197, 9.449], [1.441, 1.63, 7.538], [7.373, 2.01, 6.022], [2.531, 6.176, 7.553], [7.741, 3.559, 6.474], [5.068, 5.57, 7.832], [2.299, 7.861, 5.612], [6.284, 1.317, 8.294], [2.373, 0.17, 11.922], [1.545, 3.145, 9.9], [9.993, 10.235, 10.149], [4.124, 7.082, 12.668], [7.469, 9.622, 10.273], [8.574, 0.166, 7.564], [8.54, 0.274, 10.663], [7.752, 3.458, 8.129], [5.142, 0.592, 12.816], [7.047, 2.459, 9.165], [5.417, 3.246, 11.451], [0.204, 4.403, 12.878], [7.122, 0.737, 7.037], [2.515, 6.272, 5.935], [0.587, 4.054, 7.558], [3.555, 0.904, 12.76], [0.963, 0.637, 12.433], [3.177, 5.38, 9.965], [2.121, 0.061, 5.634], [1.067, 1.28, 5.969], [9.899, 8.262, 13.53], [4.037, 5.784, 5.458], [10.129, 0.573, 5.635], [1.358, 8.382, 9.786], [3.575, 5.255, 8.387], [0.416, 9.106, 7.059], [5.817, 1.722, 11.892], [7.108, 8.424, 6.638], [8.61, 1.312, 14.962], [5.492, 5.781, 6.272], [1.964, 9.177, 6.509], [0.648, 4.339, 14.437], [5.291, 9.473, 12.324], [1.657, 3.068, 8.275], [7.347, 8.009, 8.198], [2.502, 4.127, 10.804], [9.297, 7.731, 9.806], [6.373, 9.893, 6.479], [2.706, 9.094, 12.373], [3.797, 3.379, 11.443], [-0.081, 8.68, 10.442], [0.985, 2.749, 5.26], [1.237, 5.369, 5.387], [9.667, 5.436, 12.26], [6.233, 7.219, 6.006], [6.572, 4.59, 5.946], [0.334, 4.105, 5.957], [8.615, 0.435, 12.282], [7.187, 2.284, 19.244], [1.34, 8.15, 23.836], [-0.423, 3.217, 25.651], [3.089, 7.036, 24.122], [4.835, 5.63, 23.637], [6.852, 8.954, 18.382], [5.279, 6.978, 19.616], [6.593, 0.41, 25.588], [4.776, 7.812, 21.35], [3.085, 3.221, 25.649], [-0.416, 0.408, 25.594], [3.083, 1.786, 24.124], [1.374, 7.999, 20.43], [-0.411, 7.034, 24.129], [1.34, 6.267, 21.352], [6.581, 3.219, 25.647], [5.971, 9.615, 20.897], [3.457, 9.23, 18.537], [-0.513, 9.276, 22.041], [3.055, 1.805, 21.893], [8.332, 4.369, 25.224], [0.692, 1.534, 15.002], [0.843, 4.5, 18.683], [1.328, 0.373, 23.639], [8.58, 5.827, 21.206], [3.213, 6.8, 22.016], [-0.449, 1.294, 19.47], [1.331, 4.368, 25.224], [4.604, 0.457, 21.593], [4.833, 2.901, 23.829], [6.529, 0.35, 19.04], [3.082, 5.66, 25.59], [-0.421, 1.783, 24.122], [3.095, 8.469, 25.651], [3.869, 10.067, 16.806], [0.099, 1.288, 21.384], [4.834, 4.37, 25.218], [6.589, 8.469, 25.649], [4.84, 8.153, 23.827], [1.167, 9.99, 21.458], [0.837, 10.245, 19.41], [8.332, 5.629, 23.643], [3.095, 2.881, 20.219], [3.107, 1.395, 16.417], [8.342, 9.622, 25.22], [8.343, 8.151, 23.836], [1.494, 2.481, 19.141], [1.703, 3.994, 16.879], [3.339, 9.444, 21.626], [-0.406, 8.466, 25.656], [7.681, 9.308, 15.89], [1.534, 8.483, 18.304], [8.15, 9.144, 21.548], [6.584, 1.785, 24.118], [4.842, 9.618, 25.219], [8.285, 7.605, 20.146], [-0.461, 6.804, 22.136], [4.836, 0.376, 23.637], [6.58, 5.662, 25.596], [6.589, 7.036, 24.123], [3.086, 0.41, 25.592], [1.33, 2.897, 23.839], [8.338, 0.376, 23.632], [1.325, 5.625, 23.641], [8.335, 7.824, 13.488], [3.204, 3.276, 14.269], [6.084, 6.437, 14.326], [2.231, 4.705, 20.291], [-0.417, 5.658, 25.601], [1.34, 9.619, 25.224], [6.656, 7.329, 22.04], [8.331, 2.904, 23.831], [6.893, 7.179, 18.722], [6.379, 3.128, 20.667], [2.068, 2.69, 15.52], [9.728, 5.222, 17.392], [5.689, 3.814, 15.166], [6.952, 7.063, 10.787], [2.651, 8.107, 14.478], [5.873, 0.551, 14.239], [4.81, 4.001, 20.269], [6.398, 8.685, 14.314], [5.754, 0.642, 17.234], [10.019, 9.71, 14.35], [2.873, 6.169, 15.083], [7.66, 5.936, 12.461], [4.218, 5.124, 13.775], [1.448, 6.473, 18.061], [6.868, 6.518, 16.994], [4.715, 1.38, 19.795], [7.529, 4.179, 21.586], [6.302, 1.72, 21.959], [8.336, 0.079, 20.188], [9.887, 1.227, 13.501], [6.703, 1.906, 15.751], [7.546, 3.723, 16.966], [-0.229, 5.253, 20.32], [8.158, 1.736, 10.082], [6.911, 5.183, 15.542], [8.983, 0.734, 17.676], [9.575, 3.24, 18.814], [0.825, 5.866, 15.87], [2.123, 9.072, 16.356], [4.53, 8.902, 15.322], [8.34, 4.975, 14.543], [7.751, 5.232, 19.195], [9.284, 10.019, 16.252], [-0.307, 8.749, 17.24]]}, "notes_on_the_results": {"known_limit": "Where our DFT code holds a lanthanide's 4f shell in the core, it uses pslibrary's PAW files with an added f projector. That projector was set by agreement with VASP, so a repeat in VASP isn't wholly independent. "}, "run_times": ["melt and quench of 2 cells with the learned potential PET-MAD, 64 runs (180 atoms): 2,581 to 5,042 s each on 4 vCPUs (AMD EPYC, Intel Xeon).", "r²SCAN relaxation in our DFT code, 128 runs (180 atoms): 157 to 736 s each on 16 vCPUs (AMD EPYC, Intel Xeon).", "HSE06 single point in our DFT code, 4 runs (180 atoms): 952 to 1,019 s each on 16 vCPUs (AMD EPYC)."]}